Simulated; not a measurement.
{"material": "Sc on InP(001)", "family": "semiconductors under one contact", "design": {"semiconductor": "InP", "face": "(001)", "contact": "Sc"}, "name": "Sc on InP(001)", "semiconductor": "InP", "semiconductor_face": "(001)", "contact": "Sc", "contact_structure": "hcp", "contact_space_group": "P6_3/mmc", "spin": "none, so any magnetic order is left out", "terminating_element": null, "segregated_element": null, "method": "Periodic cells of alternating semiconductor and contact, each with two interfaces and its own orientation of the contact, which takes the strain. The learned potential PET-MAD chose each cell's endings and arrangement. Our DFT code then relaxed all but the semiconductor's middle in r²SCAN (PAW, 480 eV). A barrier joins r²SCAN's Fermi level to the bulk's HSE06 band edges through the electrostatic potential in that middle, with spin–orbit coupling in the valence edge. It and the interface energy are means of the cell's two interfaces. The interface energy is against the bulk semiconductor and the strained contact, whose strain energy is the learned potential's, at the chemical potentials given, which are in the middle of any range that is left free, and against the pure element for any added atoms. That with no reservoir has each cell at the potentials that favour it least, of those that the two crystals allow. A relaxation has settled once its forces are under 0.12 eV/Å and the next step promises under 0.03 eV, or once they are under 0.35 eV/Å and two steps have gained under 0.03 eV.", "check_against_measurements": {"summary": "The calculated electron barriers were compared with 84 published values, for cleanly laid metals and a few silicides on 16 semiconductors, and their difference between two semiconductors under one contact was 0.42 eV off (root mean square), or 0.38 eV without two partly finished cases. Diamond, SiC, GaN and ZnO were then set aside, as their barriers had been 0.6 to 1.2 eV off in separate checks of changing the contact, and on the other eleven it was 0.30 eV off, against 0.58 eV for predicting none, with barriers that were 0.16 eV too low on average, and nearly 0.4 eV on ZnS, ZnTe and CdTe. The difference between two contacts on one III–V crystal was worse than predicting none, and so was that between two nitrides or other such compounds on Si or Ge. On Ge, counting a later comparison, six of the seven contacts that were calculated under 0.35 eV measure 0.49 to 0.60. The ordered alloys, InAs, GaSb, AlSb, AlP, BP, BAs, BeTe, CdSe, the polar faces of CdS, compound contacts on any of these but Si and Ge, hole barriers, interface energies and the effect of changing the face are unchecked.", "properties": {"electron barrier": {"bar": "missed, with an error in a change of 0.42 eV, against a bar of 0.40 and 1.50 for predicting no change, once two partly finished cases are counted", "least_change_taken_as_resolved": "0.45 eV"}}, "failed": {"a barrier's change between two contacts on one III–V crystal": "an error in a change of 0.22 eV, against a bar of 0.40 and 0.17 for predicting no change", "a barrier's change between two nitrides or other such compounds on Si or Ge": "an error in a change of 0.36 eV, against a bar of 0.40 and 0.26 for predicting no change"}}, "notes": ["every interface is clean and at 0 K; the search lets the outer 3 to 4 Å of each crystal mix, which for a reactive metal can take up most or all of the contact, as that may be only 11 Å thick", "the search is short and can miss the lowest arrangement, and the barriers have no image lowering or band bending", "the k-mesh is shifted to leave out the zone's centre, so states at a band's very edge aren't sampled; a negative barrier means that the Fermi level lies in the band, and its size is rough", "VASP supplied the band edges' small steps from the k-mesh to the true extrema, and the spin–orbit shift"], "caution": "Some of these results are doubtful; see the notes after them.", "electron_barrier_eV": 0.08, "hole_barrier_eV": 1.25, "hse06_band_gap_eV": 1.34, "interface_energy_J_per_m2": -3.01, "interface_energy_with_no_reservoir_J_per_m2": -2.73, "values_are": "means over the cells", "cells_without_a_result": 0, "barrier_standard_error_eV": 0.25, "barrier_standard_error_is": "from the difference between a cell's two interfaces", "chemical_potentials_against_the_elements_eV": {"In": -0.38, "P": -0.38, "Sc": 0.0}, "cells": [{"contact_face": "(0001)", "contact_strains_percent": [6.4, 2.4], "area_angstrom2": 52.3, "formula": "In24P30Sc29", "electron_barrier_eV": 0.29, "hole_barrier_eV": 1.05, "interface_energy_J_per_m2": -3.24, "rough_electron_barriers_at_the_semiconductors_upper_and_lower_faces_from_the_field_in_its_middle_eV": [0.79, -0.21], "k_mesh": [6, 4, 1], "largest_force_eV_per_angstrom": 0.105, "relaxation_settled": true, "thickest_mixed_layer_angstrom": 4.9, "contact_atoms": 29, "contact_atoms_over_3.6_angstrom_from_the_semiconductors": 7, "structure_from_the_learned_potential": {"lattice_angstrom": [[4.174, 4.174, 0.0], [-8.349, 4.174, 0.0], [-3.349, -1.694, 38.773]], "species": ["P", "Sc", "Sc", "Sc", "Sc", "Sc", "Sc", "P", "P", "P", "In", "Sc", "In", "Sc", "Sc", "In", "P", "P", "P", "In", "In", "In", "P", "P", "P", "In", "In", "In", "P", "P", "P", "In", "In", "In", "P", "P", "P", "In", "In", "In", "P", "P", "P", "In", "In", "In", "P", "P", "P", "In", "In", "In", "P", "P", "P", "In", "Sc", "In", "P", "P", "Sc", "Sc", "Sc", "Sc", "In", "P", "P", "P", "Sc", "Sc", "Sc", "Sc", "Sc", "Sc", "Sc", "Sc", "Sc", "Sc", "Sc", "Sc", "Sc", "Sc", "Sc"], "cartesian_positions_angstrom": [[-0.03, 2.05, -15.502], [-5.779, 4.855, -15.017], [0.393, 4.548, -14.858], [-2.391, 5.964, -14.42], [3.533, 3.84, -14.514], [-2.308, 2.853, -14.474], [0.674, 2.351, -12.843], [-6.932, 3.91, -12.801], [1.976, 4.909, -12.708], [-1.238, 4.374, -12.662], [-4.692, 5.654, -12.361], [3.715, 4.249, -10.914], [-3.311, 3.276, -11.041], [-2.074, 6.371, -10.906], [0.28, 4.49, -10.575], [1.816, 1.988, -10.097], [-1.991, 4.475, -9.041], [-6.353, 3.96, -8.931], [2.14, 4.268, -8.795], [-4.138, 4.18, -7.51], [4.227, 4.126, -7.281], [-0.039, 4.177, -7.336], [-4.181, 6.188, -5.91], [-0.001, 2.086, -5.91], [-4.164, 2.129, -5.945], [-2.087, 2.087, -4.428], [-2.087, 6.262, -4.428], [-6.262, 6.262, -4.428], [-2.087, 4.174, -2.952], [-6.262, 4.174, -2.952], [2.087, 4.174, -2.952], [4.174, 4.174, -1.476], [0.0, 4.174, -1.476], [-4.174, 4.174, -1.476], [0.0, 2.087, 0.0], [-4.174, 2.087, 0.0], [-4.174, 6.262, 0.0], [-2.087, 6.262, 1.476], [2.087, 2.087, 1.476], [-2.087, 2.087, 1.476], [-6.262, 4.174, 2.952], [2.087, 4.174, 2.952], [-2.087, 4.174, 2.952], [0.0, 4.174, 4.428], [-4.174, 4.174, 4.428], [0.0, 0.0, 4.428], [-4.157, 2.08, 5.905], [-4.214, 6.271, 5.901], [0.023, 2.084, 5.898], [2.073, 2.168, 7.437], [-2.051, 2.034, 7.375], [-2.112, 6.244, 7.333], [-6.297, 4.173, 8.78], [-2.068, 4.137, 8.81], [2.035, 4.227, 8.997], [-4.206, 3.817, 10.2], [-8.289, 4.172, 10.392], [-0.125, 4.571, 10.482], [-3.565, 6.097, 11.505], [0.554, 2.115, 11.747], [-1.438, 6.677, 12.688], [-2.927, 3.898, 13.02], [-5.556, 6.185, 13.032], [0.502, 4.089, 13.453], [-0.187, 0.538, 13.747], [-2.386, 1.84, 14.442], [-5.0, 4.272, 14.515], [-1.523, 5.093, 14.664], [-3.535, 5.769, 16.127], [-4.282, 2.391, 16.135], [2.406, 4.078, 16.211], [-0.982, 3.106, 16.201], [-6.78, 5.021, 16.263], [-0.323, 1.373, 18.8], [-5.35, 6.319, 18.871], [-2.91, 3.79, 18.88], [0.44, 4.66, 18.764], [-2.082, 7.14, 18.842], [2.334, 4.327, 21.197], [-6.868, 4.847, 21.473], [-4.456, 2.266, 21.4], [-0.858, 3.328, 21.432], [-3.501, 5.522, 21.597]]}, "structure_relaxed_in_r2scan": {"lattice_angstrom": [[4.174, 4.174, 0.0], [-8.349, 4.174, 0.0], [-3.332, -1.742, 38.723]], "species": ["P", "Sc", "Sc", "Sc", "Sc", "Sc", "Sc", "P", "P", "P", "In", "Sc", "In", "Sc", "Sc", "In", "P", "P", "P", "In", "In", "In", "P", "P", "P", "In", "In", "In", "P", "P", "P", "In", "In", "In", "P", "P", "P", "In", "In", "In", "P", "P", "P", "In", "In", "In", "P", "P", "P", "In", "In", "In", "P", "P", "P", "In", "Sc", "In", "P", "P", "Sc", "Sc", "Sc", "Sc", "In", "P", "P", "P", "Sc", "Sc", "Sc", "Sc", "Sc", "Sc", "Sc", "Sc", "Sc", "Sc", "Sc", "Sc", "Sc", "Sc", "Sc"], "cartesian_positions_angstrom": [[-0.027, 2.061, -15.475], [-5.858, 4.872, -15.03], [0.407, 4.57, -14.902], [-2.379, 5.978, -14.451], [3.529, 3.845, -14.549], [-2.316, 2.875, -14.444], [0.661, 2.347, -12.856], [-6.966, 3.905, -12.779], [1.96, 4.903, -12.751], [-1.206, 4.398, -12.667], [-4.703, 5.641, -12.354], [3.661, 4.257, -10.94], [-3.247, 3.251, -11.061], [-2.059, 6.386, -10.906], [0.299, 4.501, -10.58], [1.772, 1.983, -10.098], [-1.996, 4.492, -9.047], [-6.335, 3.955, -8.918], [2.147, 4.248, -8.77], [-4.13, 4.178, -7.52], [4.242, 4.112, -7.28], [-0.035, 4.178, -7.336], [-4.181, 6.179, -5.896], [-0.0, 2.082, -5.906], [-4.165, 2.127, -5.936], [-2.087, 2.087, -4.428], [-2.087, 6.262, -4.428], [-6.262, 6.262, -4.428], [-2.087, 4.174, -2.952], [-6.262, 4.174, -2.952], [2.087, 4.174, -2.952], [4.174, 4.174, -1.476], [0.0, 4.174, -1.476], [-4.174, 4.174, -1.476], [0.0, 2.087, 0.0], [-4.174, 2.087, 0.0], [-4.174, 6.262, 0.0], [-2.087, 6.262, 1.476], [2.087, 2.087, 1.476], [-2.087, 2.087, 1.476], [-6.262, 4.174, 2.952], [2.087, 4.174, 2.952], [-2.087, 4.174, 2.952], [0.0, 4.174, 4.428], [-4.174, 4.174, 4.428], [0.0, 0.0, 4.428], [-4.173, 2.08, 5.899], [-4.229, 6.271, 5.895], [0.011, 2.089, 5.887], [2.056, 2.181, 7.444], [-2.058, 2.034, 7.378], [-2.131, 6.237, 7.342], [-6.346, 4.18, 8.764], [-2.128, 4.129, 8.811], [2.006, 4.242, 9.008], [-4.289, 3.843, 10.224], [-8.311, 4.169, 10.414], [-0.207, 4.526, 10.497], [-3.625, 6.082, 11.475], [0.61, 2.088, 11.761], [-1.619, 6.796, 12.77], [-2.927, 3.854, 12.995], [-5.56, 6.176, 13.105], [0.529, 4.157, 13.412], [-0.108, 0.533, 13.787], [-2.302, 1.823, 14.457], [-4.913, 4.262, 14.565], [-1.496, 5.087, 14.619], [-3.488, 5.769, 16.146], [-4.242, 2.361, 16.144], [2.409, 4.045, 16.238], [-0.903, 3.102, 16.196], [-6.73, 5.012, 16.277], [-0.286, 1.374, 18.77], [-5.332, 6.331, 18.889], [-2.882, 3.757, 18.897], [0.473, 4.663, 18.756], [-2.049, 7.126, 18.832], [2.39, 4.397, 21.169], [-6.808, 4.86, 21.419], [-4.482, 2.238, 21.366], [-0.792, 3.316, 21.35], [-3.493, 5.502, 21.573]]}}, {"contact_face": "(0001)", "contact_strains_percent": [2.4, -1.5], "area_angstrom2": 87.1, "formula": "In40P46Sc63", "electron_barrier_eV": -0.12, "hole_barrier_eV": 1.46, "interface_energy_J_per_m2": -2.79, "rough_electron_barriers_at_the_semiconductors_upper_and_lower_faces_from_the_field_in_its_middle_eV": [-0.22, -0.02], "k_mesh": [6, 2, 1], "largest_force_eV_per_angstrom": 0.056, "relaxation_settled": true, "thickest_mixed_layer_angstrom": 5.5, "contact_atoms": 63, "contact_atoms_over_3.6_angstrom_from_the_semiconductors": 24, "structure_from_the_learned_potential": {"lattice_angstrom": [[4.174, 4.174, 0.0], [-12.523, 8.349, 0.0], [4.688, -1.641, 41.768]], "species": ["P", "Sc", "Sc", "Sc", "Sc", "Sc", "Sc", "Sc", "Sc", "P", "Sc", "P", "P", "P", "Sc", "P", "Sc", "Sc", "Sc", "In", "Sc", "In", "Sc", "Sc", "Sc", "In", "In", "In", "P", "P", "P", "P", "P", "In", "In", "In", "In", "In", "P", "P", "P", "P", "P", "In", "In", "In", "In", "In", "P", "P", "P", "P", "P", "In", "In", "In", "In", "In", "P", "P", "P", "P", "P", "In", "In", "In", "In", "In", "P", "P", "P", "P", "P", "In", "In", "In", "In", "In", "P", "P", "P", "P", "P", "In", "In", "In", "In", "In", "P", "P", "P", "P", "P", "Sc", "In", "In", "In", "In", "Sc", "Sc", "Sc", "Sc", "Sc", "In", "Sc", "Sc", "Sc", "Sc", "P", "P", "P", "P", "P", "Sc", "Sc", "Sc", "Sc", "Sc", "Sc", "Sc", "Sc", "Sc", "Sc", "Sc", "Sc", "Sc", "Sc", "Sc", "Sc", "Sc", "Sc", "Sc", "Sc", "Sc", "Sc", "Sc", "Sc", "Sc", "Sc", "Sc", "Sc", "Sc", "Sc", "Sc", "Sc", "Sc", "Sc", "Sc", "Sc"], "cartesian_positions_angstrom": [[-7.195, 11.117, -16.086], [0.826, 5.464, -15.814], [-2.91, 4.701, -15.714], [-0.468, 2.585, -15.566], [-1.592, 7.567, -15.535], [-5.118, 6.8, -15.41], [-8.768, 6.215, -15.334], [2.888, 3.236, -15.266], [-7.389, 9.024, -14.526], [-1.009, 5.19, -14.03], [-11.008, 8.745, -14.124], [-4.774, 4.731, -13.501], [-1.069, 1.146, -13.383], [-5.027, 8.471, -13.321], [-2.969, 2.904, -13.246], [-8.973, 7.653, -13.014], [-6.865, 6.138, -12.866], [0.762, 3.388, -12.882], [-3.091, 6.662, -12.893], [-8.847, 10.678, -12.44], [-5.836, 10.109, -11.36], [-0.669, 5.226, -11.264], [-4.462, 4.049, -10.706], [-1.621, 2.017, -10.622], [-8.314, 8.42, -10.596], [1.523, 2.025, -10.34], [-6.043, 6.458, -10.114], [-2.911, 6.48, -9.936], [-10.372, 8.085, -9.134], [-2.249, 4.027, -8.937], [-6.274, 8.739, -8.954], [2.136, 4.199, -9.004], [-6.194, 4.296, -8.61], [0.011, -0.05, -7.5], [-4.259, 8.448, -7.312], [-8.426, 8.416, -7.409], [0.029, 4.126, -7.51], [-4.093, 4.08, -7.165], [0.02, 2.049, -5.983], [-8.345, 6.359, -5.898], [-8.346, 10.458, -5.924], [-0.011, 6.116, -5.872], [-4.182, 6.299, -5.908], [-6.262, 10.436, -4.428], [-2.087, 6.262, -4.428], [-6.262, 6.262, -4.428], [2.087, 2.087, -4.428], [-2.087, 2.087, -4.428], [-10.436, 8.349, -2.952], [-6.262, 4.174, -2.952], [-6.262, 8.349, -2.952], [2.087, 4.174, -2.952], [-2.087, 4.174, -2.952], [-4.174, 8.349, -1.476], [0.0, 4.174, -1.476], [-4.174, 4.174, -1.476], [-8.349, 8.349, -1.476], [0.0, 0.0, -1.476], [-8.349, 6.262, 0.0], [0.0, 6.262, 0.0], [-4.174, 6.262, 0.0], [-8.349, 10.436, 0.0], [0.0, 2.087, 0.0], [-2.087, 6.262, 1.476], [2.087, 2.087, 1.476], [-2.087, 2.087, 1.476], [-6.262, 6.262, 1.476], [-6.262, 10.436, 1.476], [-6.262, 4.174, 2.952], [2.087, 4.174, 2.952], [-2.087, 4.174, 2.952], [-6.262, 8.349, 2.952], [-10.436, 8.349, 2.952], [0.0, 4.174, 4.428], [-8.349, 8.349, 4.428], [0.0, 0.0, 4.428], [-4.174, 4.174, 4.428], [-4.174, 8.349, 4.428], [0.01, 6.256, 5.957], [-8.288, 10.436, 5.901], [-0.018, 2.102, 5.89], [-4.121, 6.238, 5.968], [-8.423, 6.264, 5.923], [2.127, 2.122, 7.238], [-6.296, 6.246, 7.288], [-6.292, 10.467, 7.486], [-2.068, 2.108, 7.39], [-2.034, 6.09, 7.508], [-6.269, 4.168, 8.817], [-10.593, 8.504, 8.877], [2.184, 4.165, 8.852], [-6.393, 8.258, 8.951], [-1.701, 3.989, 9.223], [0.531, 2.692, 10.142], [-4.113, 7.4, 10.264], [-4.126, 4.386, 10.326], [-12.504, 7.959, 10.586], [-8.709, 8.32, 10.579], [-2.522, 1.692, 10.812], [-6.766, 5.787, 10.969], [-6.062, 9.602, 11.149], [-1.546, 4.297, 12.101], [-8.556, 10.609, 13.04], [1.362, 3.902, 12.998], [-0.086, 1.377, 13.079], [-4.894, 3.486, 13.056], [-4.358, 7.67, 13.171], [-8.372, 7.21, 13.262], [-6.6, 5.36, 13.666], [-6.384, 9.345, 13.824], [-2.58, 2.362, 13.634], [-2.439, 5.882, 13.883], [-10.187, 8.971, 14.02], [-0.235, 5.254, 15.417], [2.034, 2.654, 15.718], [-3.322, 4.196, 15.719], [-8.184, 8.878, 15.864], [-11.35, 7.709, 15.839], [-5.789, 6.631, 15.843], [-2.452, 7.574, 15.826], [-4.729, 9.7, 15.888], [-1.234, 1.74, 15.892], [-3.07, 2.286, 18.327], [0.181, 3.263, 18.299], [-5.309, 4.666, 18.434], [-2.085, 5.546, 18.377], [-7.63, 6.94, 18.461], [-4.369, 7.878, 18.472], [-10.02, 9.232, 18.476], [-6.698, 10.142, 18.504], [3.453, 4.097, 18.396], [-0.268, 5.134, 20.995], [-1.195, 1.873, 20.93], [-2.562, 7.405, 21.102], [-3.47, 4.166, 21.014], [-4.782, 9.724, 21.16], [-5.758, 6.532, 21.132], [-11.363, 7.87, 21.03], [-8.092, 8.79, 21.069], [2.05, 2.805, 20.963], [-3.078, 2.288, 23.691], [0.131, 3.258, 23.516], [-5.36, 4.539, 23.578], [-2.175, 5.511, 23.735], [-7.668, 6.99, 23.878], [-4.35, 7.824, 24.127], [-9.973, 9.367, 23.507], [-6.668, 10.194, 23.613], [3.454, 4.196, 23.506]]}, "structure_relaxed_in_r2scan": {"lattice_angstrom": [[4.174, 4.174, 0.0], [-12.523, 8.349, 0.0], [4.628, -1.572, 41.671]], "species": ["P", "Sc", "Sc", "Sc", "Sc", "Sc", "Sc", "Sc", "Sc", "P", "Sc", "P", "P", "P", "Sc", "P", "Sc", "Sc", "Sc", "In", "Sc", "In", "Sc", "Sc", "Sc", "In", "In", "In", "P", "P", "P", "P", "P", "In", "In", "In", "In", "In", "P", "P", "P", "P", "P", "In", "In", "In", "In", "In", "P", "P", "P", "P", "P", "In", "In", "In", "In", "In", "P", "P", "P", "P", "P", "In", "In", "In", "In", "In", "P", "P", "P", "P", "P", "In", "In", "In", "In", "In", "P", "P", "P", "P", "P", "In", "In", "In", "In", "In", "P", "P", "P", "P", "P", "Sc", "In", "In", "In", "In", "Sc", "Sc", "Sc", "Sc", "Sc", "In", "Sc", "Sc", "Sc", "Sc", "P", "P", "P", "P", "P", "Sc", "Sc", "Sc", "Sc", "Sc", "Sc", "Sc", "Sc", "Sc", "Sc", "Sc", "Sc", "Sc", "Sc", "Sc", "Sc", "Sc", "Sc", "Sc", "Sc", "Sc", "Sc", "Sc", "Sc", "Sc", "Sc", "Sc", "Sc", "Sc", "Sc", "Sc", "Sc", "Sc", "Sc", "Sc", "Sc"], "cartesian_positions_angstrom": [[-7.19, 11.03, -16.093], [0.888, 5.537, -15.796], [-2.9, 4.728, -15.732], [-0.413, 2.651, -15.549], [-1.627, 7.647, -15.552], [-5.141, 6.813, -15.376], [-8.739, 6.173, -15.312], [2.886, 3.172, -15.3], [-7.392, 9.007, -14.467], [-0.994, 5.221, -14.015], [-11.004, 8.745, -14.246], [-4.815, 4.742, -13.454], [-1.11, 1.145, -13.459], [-5.026, 8.462, -13.289], [-2.915, 3.002, -13.194], [-9.025, 7.656, -13.026], [-6.922, 6.13, -12.822], [0.878, 3.497, -12.907], [-3.05, 6.68, -12.914], [-8.821, 10.694, -12.443], [-5.797, 10.112, -11.301], [-0.647, 5.223, -11.281], [-4.507, 4.106, -10.729], [-1.584, 2.023, -10.596], [-8.328, 8.444, -10.619], [1.528, 2.007, -10.362], [-6.234, 6.368, -10.083], [-2.928, 6.475, -9.984], [-10.363, 8.093, -9.112], [-2.216, 4.042, -8.929], [-6.293, 8.688, -8.936], [2.099, 4.199, -8.989], [-6.194, 4.237, -8.586], [0.013, -0.038, -7.53], [-4.262, 8.433, -7.336], [-8.413, 8.412, -7.402], [0.024, 4.122, -7.493], [-4.07, 4.084, -7.168], [0.017, 2.042, -5.962], [-8.351, 6.341, -5.89], [-8.35, 10.471, -5.915], [-0.007, 6.124, -5.855], [-4.181, 6.3, -5.896], [-6.262, 10.436, -4.428], [-2.087, 6.262, -4.428], [-6.262, 6.262, -4.428], [2.087, 2.087, -4.428], [-2.087, 2.087, -4.428], [-10.436, 8.349, -2.952], [-6.262, 4.174, -2.952], [-6.262, 8.349, -2.952], [2.087, 4.174, -2.952], [-2.087, 4.174, -2.952], [-4.174, 8.349, -1.476], [0.0, 4.174, -1.476], [-4.174, 4.174, -1.476], [-8.349, 8.349, -1.476], [0.0, 0.0, -1.476], [-8.349, 6.262, 0.0], [0.0, 6.262, 0.0], [-4.174, 6.262, 0.0], [-8.349, 10.436, 0.0], [0.0, 2.087, 0.0], [-2.087, 6.262, 1.476], [2.087, 2.087, 1.476], [-2.087, 2.087, 1.476], [-6.262, 6.262, 1.476], [-6.262, 10.436, 1.476], [-6.262, 4.174, 2.952], [2.087, 4.174, 2.952], [-2.087, 4.174, 2.952], [-6.262, 8.349, 2.952], [-10.436, 8.349, 2.952], [0.0, 4.174, 4.428], [-8.349, 8.349, 4.428], [0.0, 0.0, 4.428], [-4.174, 4.174, 4.428], [-4.174, 8.349, 4.428], [0.008, 6.262, 5.948], [-8.299, 10.438, 5.877], [-0.006, 2.105, 5.896], [-4.12, 6.244, 5.955], [-8.383, 6.261, 5.888], [2.138, 2.111, 7.282], [-6.288, 6.226, 7.318], [-6.26, 10.424, 7.431], [-2.065, 2.104, 7.41], [-2.038, 6.117, 7.524], [-6.287, 4.166, 8.861], [-10.506, 8.423, 8.797], [2.231, 4.168, 8.859], [-6.344, 8.277, 8.93], [-1.733, 4.046, 9.229], [0.458, 2.879, 10.218], [-4.144, 7.377, 10.338], [-4.155, 4.4, 10.37], [-12.37, 8.094, 10.56], [-8.674, 8.259, 10.542], [-2.499, 1.725, 10.79], [-6.771, 5.706, 11.04], [-6.106, 9.575, 11.168], [-1.658, 4.309, 12.164], [-8.599, 10.614, 12.935], [1.321, 3.958, 13.011], [-0.078, 1.404, 13.092], [-4.935, 3.481, 13.071], [-4.389, 7.639, 13.196], [-8.38, 7.261, 13.245], [-6.691, 5.327, 13.755], [-6.415, 9.369, 13.84], [-2.607, 2.364, 13.676], [-2.47, 5.906, 13.945], [-10.169, 9.045, 14.054], [-0.236, 5.283, 15.441], [2.041, 2.683, 15.737], [-3.316, 4.147, 15.702], [-8.172, 8.889, 15.876], [-11.299, 7.692, 15.816], [-5.792, 6.625, 15.909], [-2.437, 7.601, 15.876], [-4.728, 9.709, 15.915], [-1.206, 1.705, 15.901], [-3.103, 2.232, 18.304], [0.161, 3.241, 18.286], [-5.345, 4.634, 18.514], [-2.131, 5.508, 18.399], [-7.668, 6.896, 18.502], [-4.404, 7.845, 18.504], [-10.051, 9.203, 18.467], [-6.705, 10.091, 18.529], [3.463, 4.047, 18.395], [-0.258, 5.139, 20.924], [-1.176, 1.861, 20.83], [-2.552, 7.388, 21.046], [-3.441, 4.147, 20.946], [-4.737, 9.735, 21.151], [-5.718, 6.56, 21.121], [-11.34, 7.87, 20.989], [-8.088, 8.798, 21.038], [2.053, 2.814, 20.88], [-3.127, 2.221, 23.569], [0.068, 3.223, 23.392], [-5.362, 4.5, 23.486], [-2.213, 5.438, 23.598], [-7.671, 7.068, 23.866], [-4.366, 7.771, 24.152], [-10.005, 9.382, 23.399], [-6.682, 10.214, 23.515], [3.438, 4.184, 23.408]]}}], "notes_on_the_results": {"notes": ["in cells 1 and 2 the two interfaces together are rich in the semiconductor's anions, as the search could choose among a face's endings and add atoms; a real contact with fewer to draw on could have another barrier", "at electron barriers under 0.09 eV the Fermi level is inside r²SCAN's own conduction band, whose electrons may hold the barrier up", "in all of its cells the two crystals have mixed, so the interface isn't abrupt: the barrier there is that of the mixed layer found, and not of the contact's own crystal and face, and the interface energy includes the heat of that reaction, as far as this thin cell and short search let it go", "the search could add or remove atoms at the chemical potentials given, as if from a reservoir, and the interface energy includes what that gained; had the two crystals been their only source, with pure elements left over, the same cells would give −2.73 J/m², or less if those elements reacted in turn"]}, "run_times": ["structure search with the learned potential PET-MAD, 3 runs (83 to 169 atoms): 538 to 829 s each on 16 vCPUs (AMD EPYC).", "r²SCAN relaxation in our DFT code, 2 runs (83 to 149 atoms): 52 to 290 s each on 16 vCPUs (AMD EPYC, Intel Xeon).", "r²SCAN single point in our DFT code (83 atoms): 456 s on 16 vCPUs (AMD EPYC).", "r²SCAN single point in our DFT code (149 atoms): 212 s on 16 vCPUs (AMD EPYC)."]}